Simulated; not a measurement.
{"formula": "C10H5BrCl2N2", "space_group": "P2_1", "property": "relaxed structure and formation energy", "method": {"name": "r²SCAN+rVV10", "program": "dft", "known_error": "On molecular and organic crystals with hydrogen in our tests, none with a Hubbard U, it put 14 formation energies 0.1 eV per atom below their measured enthalpies, and made volumes 5% too small, on average. Its competing phases and elements may have used any of our builds. Put on one zero, their energies agreed within 0.13 meV per atom in nine of ten, but about one magnetic run in fifty ended in another state."}, "notes": ["The hull is built from a list of measured and predicted phases of these elements, in the same method. Most of those were relaxed by a learned potential and then loosely by DFT, which in a few left the potential's cell as it was.", "The formation energy leaves out zero-point energy, which matters with so much hydrogen.", "The cohesive energy is relative to free atoms, and not to free molecules.", "An organic compound can lie far above the hull and still keep, since its bonds change only over high barriers.", "The groups are judged by their atoms' distances, and leave out bonds to metals.", "A label such as C1 counts that element's sites, in the structure's order.", "The formation energy is relative to graphite, H₂ molecules, N₂ molecules, solid Br₂ and Cl₂ molecules.", "Our list of phases has no other structure of this formula, so none was compared.", "In a crystal of molecules, the gap in r²SCAN+rVV10 was typically 35 to 45% narrower than by G₀W₀ in our tests."], "structure": {"cell": {"a": 7.316, "b": 7.191, "c": 10.167, "beta": 106.75}, "sites": [["C", "2a", 0.0183, 0.0082, 0.2314], ["C", "2a", 0.0406, 0.6788, 0.2027], ["C", "2a", 0.1226, 0.8436, 0.2636], ["C", "2a", 0.1434, 0.1894, 0.8861], ["C", "2a", 0.1643, 0.5, 0.8585], ["C", "2a", 0.3174, 0.8413, 0.3612], ["C", "2a", 0.3429, 0.3287, 0.5927], ["C", "2a", 0.3472, 0.8476, 0.5032], ["C", "2a", 0.4654, 0.3401, 0.4107], ["C", "2a", 0.4775, 0.83, 0.3134], ["H", "2a", 0.0786, 0.1387, 0.2771], ["H", "2a", 0.1151, 0.5473, 0.2247], ["H", "2a", 0.2516, 0.6241, 0.8838], ["H", "2a", 0.2154, 0.3226, 0.6265], ["H", "2a", 0.4625, 0.8241, 0.2044], ["N", "2a", 0.246, 0.3421, 0.9169], ["N", "2a", 0.3144, 0.3333, 0.4569], ["Br", "2a", 0.1379, 0.8614, 0.5752], ["Cl", "2a", 0.2524, 0.9855, 0.9617], ["Cl", "2a", 0.4217, 0.3365, 0.2341]], "relaxed_in": "r²SCAN+rVV10", "before_relaxation": {"source": "a measured one from the Crystallography Open Database", "space_group": "P2_1", "cell": {"a": 7.381, "b": 7.293, "c": 10.297, "beta": 107.74}, "sites": [["C", "2a", 0.013, 0, 0.2117], ["C", "2a", 0.039, 0.6822, 0.2161], ["C", "2a", 0.1185, 0.8392, 0.2606], ["C", "2a", 0.1494, 0.1832, 0.8783], ["C", "2a", 0.1703, 0.4912, 0.8776], ["C", "2a", 0.3132, 0.8392, 0.3593], ["C", "2a", 0.3476, 0.3422, 0.597], ["C", "2a", 0.3477, 0.8442, 0.4977], ["C", "2a", 0.4651, 0.3422, 0.4152], ["C", "2a", 0.4755, 0.8452, 0.3117], ["H", "2a", 0.0688, 0.1163, 0.2406], ["H", "2a", 0.1048, 0.5705, 0.2454], ["H", "2a", 0.2391, 0.6016, 0.9069], ["H", "2a", 0.2409, 0.3423, 0.6304], ["H", "2a", 0.4598, 0.8509, 0.2167], ["N", "2a", 0.2509, 0.3322, 0.9226], ["N", "2a", 0.3158, 0.3392, 0.4586], ["Br", "2a", 0.1405, 0.8401, 0.5706], ["Cl", "2a", 0.2711, 0.9879, 0.9497], ["Cl", "2a", 0.4183, 0.3402, 0.2398]]}}, "values": {"formation_energy_eV_per_atom": 0.026, "energy_above_hull_meV_per_atom": 307, "cohesive_energy_eV_per_atom": 5.1, "band_gap_eV": 3.62, "gap_is_direct": true, "least_direct_gap_eV": 3.62, "density_g_per_cm3": 1.97, "volume_Å3_per_atom": 12.8, "magnetic_order": "none", "covalent_groups_of_non_metals_per_formula_unit": {"C10H5BrCl2N2": 1}, "dimensions_of_bonding": 0, "is_polar": true, "nearest_neighbours_Å": {"C–H": 1.08, "C–N": 1.32, "C–C": 1.38, "C–Cl": 1.73, "C–Br": 1.88}, "neighbours": {"C1, C2 and C10": "1 H at 1.08 Å and 2 C at 1.38 to 1.40 Å (C–C–C 117 to 119°)", "C3 and C6": "3 C at 1.39 to 1.48 Å", "C4 and C9": "1 N at 1.32 Å, 1 C at 1.39 to 1.40 Å (N–C–C 123 to 125°) and 1 Cl at 1.73 to 1.74 Å", "C5 and C7": "1 H at 1.08 Å, 1 N at 1.34 Å and 1 C at 1.38 to 1.39 Å (N–C–C 123°)", "C8": "2 C at 1.40 Å (119° apart) and 1 Br at 1.88 Å", "H1, H2, H3, H4 and H5": "1 C at 1.08 Å", "N1 and N2": "2 C at 1.32 to 1.34 Å (117 to 118° apart)", "Br": "1 C at 1.88 Å", "Cl1 and Cl2": "1 C at 1.73 to 1.74 Å"}, "lowest_mixture_of_other_formulas": [{"formula": "C", "share_of_atoms": 0.487}, {"formula": "NH4Cl", "space_group": "P-43m", "share_of_atoms": 0.375, "formation_energy_eV_per_atom": -0.706, "structure_is_from": "the Materials Project"}, {"formula": "C2Cl6", "space_group": "Pnma", "share_of_atoms": 0.05, "formation_energy_eV_per_atom": -0.301, "structure_is_from": "the Materials Project"}, {"formula": "Br2", "share_of_atoms": 0.05}, {"formula": "N2", "space_group": "P4_2/mnm", "share_of_atoms": 0.037, "formation_energy_eV_per_atom": -0.047, "structure_is_from": "the Materials Project"}], "energy_above_that_mixture_meV_per_atom": 307}, "measured": ["Measured at 110 K: a = 7.381 Å, b = 7.293 Å, c = 10.297 Å and β = 107.74° (Journal of Organic Chemistry, 2010; COD 4025411). The relaxed volume is 3.0% smaller. In the measured cell, the relaxed fractional coordinates put every atom but H within 0.22 Å of its measured place, and every H within 0.40 Å. A measured place of H is often rough, above all where it was found with X-rays, which hardly see H and put it too near the atom that it is bonded to.", "Measured: volume 13.20 Å³/atom (110 K, diffraction)."], "notes_on_the_results": {"notes": ["DFT reaches this structure both by itself and after a learned potential has taken the relaxation's first steps. No distortion of lower symmetry was looked for, except any that an order of spins or orbitals brings, so the crystal may be unstable against one.", "The strongest bonds, judged by their lengths, form separate C₁₀H₅N₂BrCl₂ groups, and the shortest contact between those is H–N at 2.54 Å. Between atoms other than H it is N–Cl at 3.11 Å.", "No moments survive from a start with parallel spins.", "The band gap is direct, at the zone-boundary point k = (0, 0, 0.5). The valence bands are as high at Γ, to within 0.01 eV. Here k is in the reciprocal axes of the conventional cell."]}, "run_times": {"relaxation_and_ground_state": ["The learned potential PET-MAD, first guess at the structure, which DFT may not use (40 atoms): 38 s on 4 vCPUs (AMD EPYC).", "r²SCAN+rVV10 single point, 2 runs (40 atoms, spin-polarised): 14 s (24 k-points) and 16 s (3×3×3 k-mesh) on 16 vCPUs (AMD EPYC).", "r²SCAN+rVV10 relaxation, 3 runs (40 atoms): from 19 s (72 k-points, 2 steps) to 32 s (3×3×3 k-mesh, 11 steps) on 16 vCPUs (AMD EPYC), summing to 72 s.", "r²SCAN+rVV10 single point with band energies, 2 runs (40 atoms, 24 k-points): 17 s (bands at 21 k-points) and 31 s (bands at 56 k-points) on 16 vCPUs (AMD EPYC).", "Together these used 43 vCPU-minutes."]}}